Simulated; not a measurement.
{"formula": "Sc5Fe2In4", "space_group": "Pbam", "property": "relaxed structure and formation energy", "method": {"name": "r²SCAN", "program": "dft", "known_error": "On magnetic metals in our tests, it missed measured formation enthalpies by 0.08 eV per atom and volumes by 2% on average. Its competing phases and elements may have used any of our builds. Put on one zero, their energies agreed within 0.13 meV per atom in nine of ten, but about one magnetic run in fifty ended in another state."}, "notes": ["A learned potential took the relaxation's first steps, and DFT finished it. No distortion of lower symmetry was looked for, except any that an order of spins or orbitals brings, so the crystal may be unstable against one.", "The hull is built from a list of measured and predicted phases of these elements, in the same method. Most of those were relaxed by a learned potential and then loosely by DFT, which in a few left the potential's cell as it was.", "In our tests the cohesive energies of 22 transition metals missed by 0.4 eV per atom on average, and a compound carries its elements' errors in proportion.", "The states at the Fermi level are averaged over about 0.1 eV.", "A label such as Sc1 counts that element's sites, in the structure's order.", "The formation energy is relative to hcp Sc (ferromagnetic in r²SCAN, unlike the real metal; the moments lower that metal by about 40 meV per Sc atom), ferromagnetic bcc Fe and tetragonal In.", "Our list of phases has no other structure of this formula, so none was compared.", "r²SCAN puts the magnetic metals Cr, Fe and Co too low in energy beside many of their compounds, so one that has been made can seem unstable, most of all where that element is among its competing phases. In our tests, the formation energies of CoSb, Co₂P, Zr₂Co, HfCo₂, FeGe, FeSi and Cr₃Si lay about 0.1 to 0.2 eV per atom above measured ones, but those of Pt's alloys with Cr or Fe (CrPt₃, FePt, FePt₃ and Fe₃Pt) lay about as far below.", "r²SCAN can give a metal moments that are too large, or that the real one lacks, and can choose the wrong order."], "structure": {"cell": {"a": 7.508, "b": 17.376, "c": 3.416}, "sites": [["Sc", "2a", 0, 0, 0], ["Sc", "4g", 0.1237, 0.4133, 0], ["Sc", "4g", 0.2459, 0.7181, 0], ["Fe", "4h", 0.0421, 0.303, 0.5], ["In", "4h", 0.0737, 0.8483, 0.5], ["In", "4h", 0.2002, 0.5678, 0.5]], "relaxed_in": "r²SCAN", "before_relaxation": {"source": "a guess, made by putting other elements into another crystal's structure, and relaxing or resizing it with learned potentials", "space_group": "Pbam", "cell": {"a": 7.603, "b": 17.482, "c": 3.361}, "sites": [["Sc", "2a", 0, 0, 0], ["Sc", "4g", 0.1239, 0.4158, 0], ["Sc", "4g", 0.2492, 0.7191, 0], ["Fe", "4h", 0.0345, 0.3017, 0.5], ["In", "4h", 0.0755, 0.8489, 0.5], ["In", "4h", 0.2027, 0.5682, 0.5]]}}, "values": {"formation_energy_eV_per_atom": -0.362, "energy_above_hull_meV_per_atom": 87, "cohesive_energy_eV_per_atom": 3.91, "band_gap_eV": 0.0, "states_at_fermi_level_per_eV_per_atom": 0.71, "unenhanced_sommerfeld_coefficient_mJ_per_K2_per_mol_of_atoms": 1.67, "density_g_per_cm3": 5.93, "volume_Å3_per_atom": 20.26, "magnetic_order": "antiferromagnetic", "kind_of_order_is_decided_in_this_method": true, "net_moment_μB_per_formula_unit": 0.0, "dimensions_of_bonding": 3, "is_polar": false, "nearest_neighbours_Å": {"Sc–Fe": 2.64, "Fe–In": 2.77, "Sc–In": 2.99}, "neighbours": {"Sc1": "8 In (4 at 3.06 and 4 at 3.19 Å) and 4 Sc (2 at 3.20 and 2 at 3.42 Å) [cuboctahedron]", "Sc2": "2 Fe at 2.64 Å (81° apart), 6 In (2 at 2.99, 2 at 3.06 and 2 at 3.23 Å) and 6 Sc at 3.20 to 3.59 Å", "Sc3": "4 Fe (2 at 2.76 and 2 at 2.78 Å), 6 In (2 at 3.12, 2 at 3.14 and 2 at 3.21 Å) and 4 Sc (2 at 3.42, 1 at 3.53 and 1 at 3.59 Å)", "Fe": "6 Sc (2 at 2.64, 2 at 2.76 and 2 at 2.78 Å) and 3 In (1 at 2.77, 1 at 2.89 and 1 at 2.99 Å)", "In1": "2 Fe at 2.77 and 2.99 Å, 8 Sc at 3.06 to 3.21 Å and 3 In (1 at 3.16 and 2 at 3.42 Å)", "In2": "1 Fe at 2.89 Å, 8 Sc at 2.99 to 3.23 Å and 3 In (1 at 3.16 and 2 at 3.42 Å)"}, "shortest_distances_of_other_pairs_Å": {"Fe–Fe": 3.42}, "lowest_mixture_of_other_formulas": [{"formula": "ScIn", "space_group": "P4/mmm", "share_of_atoms": 0.727, "formation_energy_eV_per_atom": -0.556, "structure_is_from": "the Materials Project"}, {"formula": "ScFe2", "space_group": "Fd-3m", "share_of_atoms": 0.273, "formation_energy_eV_per_atom": -0.164, "structure_is_from": "the Materials Project"}], "energy_above_that_mixture_meV_per_atom": 87}, "notes_on_the_results": {"notes": ["The relaxed crystal is itself among the listed phases, one built by analogy with a form of Sc₅Co₂In₄."]}, "run_times": {"relaxation_and_ground_state": ["The learned potential PET-OMat, first guess at the structure, which DFT may not use (22 atoms): 12 s on 4 vCPUs (AMD EPYC).", "r²SCAN single point (22 atoms, 20 k-points, spin-polarised): 2.3 min on 4 vCPUs (Intel Xeon).", "r²SCAN single point, 25 runs: from 7 s (22 atoms, 108 k-points, light settings) to 3.8 min (88 atoms, 32 k-points, spin-polarised, light settings) on 16 vCPUs, summing to 34 min.", "r²SCAN relaxation, 2 runs (22 atoms, spin-polarised): 68 s (96 k-points, 5 steps) and 1.9 min (200 k-points, 4 steps) on 16 vCPUs.", "r²SCAN single point, 3 runs (22 atoms, spin-polarised, light settings): from 27 s (108 k-points) to 12 min (120 k-points) on 16 vCPUs, summing to 23 min.", "r²SCAN single point with band energies (22 atoms, 200 k-points, bands at 126 k-points, spin-polarised): 3.1 min on 16 vCPUs (Intel Xeon).", "Together these used 17 vCPU-hours."]}}